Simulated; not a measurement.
{"formula": "LuBi2O4Cl", "space_group": "P4/mmm", "property": "Seebeck coefficient against doping and temperature", "of": {"carriers": "electrons"}, "method": {"name": "Boltzmann equation at a constant relaxation time, on HSE06's bands with spin–orbit coupling, as our own script fitted them to its levels and r²SCAN's", "program": "The DFT code and BoltzTraP2 26.3.1", "known_error": "In our only tests with gaps over 1 eV in r²SCAN, on three oxides and TiCoSb, whose gaps reach 2.2 eV, it fell short of all 14 measured coefficients, typically by a third. Our checks add no k-points between the lines that a note describes, so a value can occasionally be off by several times what they show, above all where many bands cross near an edge, as in a supercell."}, "notes": ["Each mass is that of one parabolic band with as many electrons and the same conductivity or Seebeck coefficient.", "The values without an axis are for grains of all orientations side by side.", "While one sign of carrier conducts, the coefficient depends on how the relaxation time changes with energy, and not on its length. The second set of values has scattering in proportion to the density of states, which in doped crystals missed measurements by more, nearly always falling short, and sometimes had the wrong sign.", "The highest power factor is sought among the dopings of 10¹⁷ to 10²¹ per cm³ that give the coefficient the carriers' own sign, and leave the Fermi level within 0.5 eV of the gap.", "Doping only moves the Fermi level in the static crystal's bands, which is crude at 10²¹ per cm³. Phonon drag and polarons are left out, and whether the crystal can be so doped or so heated isn't calculated.", "The remaining notes are on the crystal's structure and ground state.", "The gap in r²SCAN is typically 20 to 30% too narrow, by our tests.", "With spin–orbit coupling a gap in r²SCAN is usually too narrow, so it needn't be nearer the real one than the gap without."], "caution": "Some of these results are doubtful; see the notes after them.", "values": {"net_doping_per_cm3": [1e+18, 1e+19, 1e+20, 1e+21], "seebeck_coefficient_microvolt_per_K": {"300 K": [-344, -160, -46, null], "600 K": [-435, -242, -88, null], "900 K": [-490, -295, -124, null]}, "seebeck_coefficient_with_scattering_by_density_of_states_microvolt_per_K": {"300 K": [-299, -121, -25, null], "600 K": [-384, -194, -50, null], "900 K": [-435, -241, -76, null]}, "seebeck_coefficient_by_axis_microvolt_per_K": {"a": {"300 K": [-344, -161, -47, null], "600 K": [-436, -244, -90, null], "900 K": [-492, -297, -127, null]}, "c": {"300 K": [-342, -158, -42, null], "600 K": [-430, -238, -80, null], "900 K": [-480, -285, -108, null]}}, "conductivity_over_relaxation_time_1e18_per_ohm_m_s": {"300 K": [0.09, 0.89, 8.0, null], "600 K": [0.086, 0.85, 7.8, null], "900 K": [0.082, 0.82, 7.5, null]}, "conductivity_over_relaxation_time_by_axis_1e18_per_ohm_m_s": {"a": {"300 K": [0.1, 1.0, 9.4, null], "600 K": [0.1, 0.99, 9.2, null], "900 K": [0.097, 0.96, 9.0, null]}, "c": {"300 K": [0.062, 0.61, 5.2, null], "600 K": [0.058, 0.57, 4.9, null], "900 K": [0.054, 0.53, 4.6, null]}}, "fermi_level_above_the_conduction_band_bottom_eV": {"300 K": [-0.04, 0.04, 0.23, null], "600 K": [-0.13, 0.0, 0.22, null], "900 K": [-0.25, -0.06, 0.2, null]}, "conductivity_mass_in_electron_masses": {"300 K": [0.31, 0.32, 0.35, null], "600 K": [0.33, 0.33, 0.36, null], "900 K": [0.34, 0.35, 0.37, null]}, "seebeck_mass_in_electron_masses": {"300 K": [0.31, 0.31, 0.33, null], "600 K": [0.32, 0.32, 0.33, null], "900 K": [0.32, 0.33, 0.34, null]}, "highest_power_factor_over_relaxation_time_1e10_W_per_m_K2_s": {"300 K": 2.3, "600 K": 6.5, "900 K": 12}, "doping_at_that_power_factor_per_cm3": {"300 K": 2e+19, "600 K": 5e+19, "900 K": 8e+19}, "seebeck_coefficient_at_that_power_factor_microvolt_per_K": {"300 K": -129, "600 K": -131, "900 K": -138}, "gap_of_these_bands_eV": 2.28}, "structure": {"cell": {"a": 3.83, "c": 8.951}, "sites": [["Lu", "1a", 0, 0, 0], ["Bi", "2h", 0.5, 0.5, 0.2757], ["O", "4i", 0, 0.5, 0.1503], ["Cl", "1b", 0, 0, 0.5]], "relaxed_in": "r²SCAN", "starting_structure": "a measured one from the Crystallography Open Database"}, "ground_state": {"method": "r²SCAN", "program": "dft", "energy_above_hull_meV_per_atom": 0, "magnetic_order": "none"}, "notes_on_the_results": {"notes": ["The bands are r²SCAN's, corrected by a fit to HSE06's own levels at 49 k-points. Near the edges the fit misses a point that is left out of it by about 5 meV, on average.", "The bands have a gap of 2.28 eV, against a gap of 1.64 eV in r²SCAN with spin–orbit coupling.", "Within 0.3 eV of their bottom, the conduction bands have minima at Γ (one valley).", "The sums count the calculated bands' states within 1.2 eV of the band edges, with BoltzTraP2's limit on the Fermi function's argument (fd._FD_XMAX) set to 60. For the second set, our script finds the mean squared velocity at each energy in bins of 0.005 meV, on up to eight randomly shifted k-meshes.", "BoltzTraP2 interpolated the bands from 465 k-points that symmetry leaves distinct, and misses further points near the edges by about 1 meV. The crystal's lattice planes lie up to 9.0 Å apart, so each k-point near a band edge was put on a line of 12 across the zone, at right angles to those planes. As a check, the sums were repeated with lines of half as many, and with a Fourier series that is smoother from one line to the next, each time with other random shifts. That changes the given tables of Seebeck coefficients and conductivities by 1% or less, with a coefficient's size taken as at least 86 μV/K and at most 500.", "A null Seebeck coefficient at one doping is where the Fermi level would lie over 0.5 eV beyond the gap, which wasn't calculated."]}, "run_times": {"this_property": ["r²SCAN+SOC single point with band energies, 5 runs (8 atoms, 72 k-points): from 9 s (bands at 32 k-points) to 17 s (bands at 99 k-points) on 16 vCPUs (AMD EPYC), summing to 60 s.", "r²SCAN+SOC single point with band energies (8 atoms, 72 k-points, bands at 10 k-points): 16 s on 4 vCPUs (Intel Xeon).", "Gaussian-process model of a hybrid's correction to the bands, 3 runs: 1 s each on 4 vCPUs, summing to 3 s.", "HSE06+SOC single point with band energies, 2 runs (8 atoms, 36 k-points, light settings): 33 s (bands at 22 k-points) and 37 s (bands at 17 k-points) on 16 vCPUs (AMD EPYC).", "r²SCAN+SOC single point with band energies, 2 runs (8 atoms, 72 k-points): 38 s (bands at 132 k-points) and 41 s (bands at 133 k-points) on 16 vCPUs (Intel Xeon).", "BoltzTraP2, band interpolation and Boltzmann transport, 3 runs (8 atoms, 5 bands): from 9 s to 12 s (both of those: 465 irreducible k-points) on 4 vCPUs (AMD EPYC), summing to 32 s.", "BoltzTraP2, band interpolation and search for valleys (8 atoms, 5 bands, 206 irreducible k-points): 3 s on 4 vCPUs (AMD EPYC).", "Together these used 59 vCPU-minutes."]}}